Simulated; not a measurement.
{"formula": "Tl3PO4", "space_group": "P6_3", "property": "band gap", "method": {"name": "HSE06, without phonons or spin–orbit coupling, but for the values that name the coupling", "program": "dft", "known_error": "In our tests on 56 compounds of Tl, Pb or Bi, HSE06 without spin–orbit coupling missed the measured gap by 0.5 eV on average, and was usually too wide."}, "notes": ["HSE06's band edges were sought on its k-mesh, at points where the ground state's bands lie at or near their edges, and where its own levels pointed to a narrower gap. So a place that symmetry doesn't fix is usually taken from those bands, and is only rough.", "The change that spin–orbit coupling makes to the gap is from HSE06 made self-consistent with it.", "In our tests on 16 gaps under 4 eV, HSE06 with the coupling was 0.2 eV narrower than measured on average, and it can be 1 eV narrower in an ionic crystal.", "Coordinates of k are in the reciprocal axes of the conventional cell."], "structure": {"cell": {"a": 8.527, "c": 5.088}, "sites": [["Tl", "6c", 0.0904, 0.3594, 0], ["P", "2b", "1/3", "2/3", 0.4871], ["O", "2b", "1/3", "2/3", 0.1794], ["O", "6c", 0.1383, 0.5374, 0.5829]], "relaxed_in": "r²SCAN", "starting_structure": "a calculated one from the Materials Project"}, "values": {"band_gap_eV": 3.43, "gap_type": "indirect", "valence_top_at": "near k = (0.28, 0.1, 0)", "conduction_bottom_at": "Γ", "least_direct_gap_eV": 3.64, "least_direct_gap_at": "Γ", "band_gap_with_spin_orbit_eV": 3.28, "least_direct_gap_with_spin_orbit_eV": 3.56}, "ground_state": {"method": "r²SCAN", "program": "dft", "energy_above_hull_meV_per_atom": 0, "band_gap_eV": 2.97, "band_gap_with_spin_orbit_eV": 2.81, "magnetic_order": "none"}, "notes_on_the_results": {"notes": ["At their nearest, the two edges' k-points lie 0.29 Å⁻¹ apart."]}, "run_times": {"this_property": ["HSE06 single point with band energies, 2 runs (16 atoms): 25 s (16 k-points, bands at 2 k-points) and 80 s (45 k-points, bands at 5 k-points) on 16 vCPUs (AMD EPYC).", "HSE06+SOC single point with band energies (16 atoms, 16 k-points, bands at 2 k-points): 3.2 min on 16 vCPUs (AMD EPYC).", "Together these used 80 vCPU-minutes."]}}